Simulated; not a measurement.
{"formula": "MgCoBO4", "space_group": "Pnma", "property": "point defect", "of": {"defect": "Cr on Mg's site"}, "method": {"name": "r²SCAN supercell at one k-point, searched from several starting structures in PBEsol, corrected for its size, and set against HSE06's band edges", "program": "VASP 6.6.1, with our DFT code for the band edges and the permittivity, and pydefect 0.10.1 for the correction", "known_error": "Twenty-nine levels of Ti to Cu, nearly all in tetrahedral semiconductors, were 0.2 eV from measured ones on average, but both in gaps of over 3.5 eV were 0.8 too high; formation energies were 0.5 eV off for Schottky and Frenkel pairs, nearly all in halides, and a like calculation of neutral oxygen vacancies was 0.8 eV off."}, "notes": ["Charges from +4 to −2 were calculated, in a supercell of 112 atoms whose images lie 10.3 Å apart. There, at one mean-value k-point, away from Γ, VASP relaxed 35 defect structures with PBEsol, and then, with r²SCAN, the best at each charge that the defect held. A relaxation stops, often at its first step in the second functional, once it is predicted to gain under 4 meV more in the first or 8 meV in the second, and that gain is counted. One that runs out of steps may have up to 50 meV left. The size correction (after Kumagai and Oba) uses a static permittivity of 6.6 to 9.0 by axis.", "Only the nearest neighbours are listed, so longer bonds may be left out. The host's Co may turn high-spin beside a defect, which wasn't sought, so lower states may have been missed.", "The remaining notes are on the crystal's structure and ground state.", "The gap in r²SCAN is typically 20 to 30% too narrow, by our tests."], "caution": "Some of these results are doubtful; see the notes after them.", "values": {"stable_charges": null, "transition_levels": null, "formation_energy_with_fermi_level_at_valence_band_top_eV": null, "formation_energy_with_fermi_level_in_mid_gap_eV": null}, "structure": {"cell": {"a": 9.837, "b": 5.682, "c": 4.319}, "sites": [["Mg", "4c", 0.2264, 0.25, 0.4898], ["Co", "4a", 0, 0, 0], ["B", "4c", 0.414, 0.25, 0.9151], ["O", "4c", 0.0532, 0.25, 0.7426], ["O", "4c", 0.4173, 0.25, 0.2526], ["O", "8d", 0.1501, 0.5398, 0.2782]], "relaxed_in": "r²SCAN", "starting_structure": "a guess, made by putting other elements into another crystal's structure, and relaxing or resizing it with learned potentials"}, "ground_state": {"method": "r²SCAN", "program": "our DFT code", "energy_above_hull_meV_per_atom": 0, "magnetic_order": "none"}, "notes_on_the_results": {"notes": ["The band edges are HSE06's, by our DFT code, 4.4 eV apart. Aligned by the mean electrostatic potential, HSE06's valence-band top lies 1.58 eV below r²SCAN's, and its conduction-band bottom 0.76 eV above r²SCAN's, whose gap is 2.07 eV with the supercell's settings. Unless it is said below, a deep level stays put while those edges move, so its depth changes by that edge's shift.", "The defect's levels aren't settled, since at a charge of +4, +3, +2 and −2 a run didn't finish or didn't settle.", "The study goes on without counting those runs of the defect, so none of the numbers below is settled. That leaves no calculated state at a charge of +4, +3 and +2, though one there may be stable. It may lie far lower, so any formation energy below may be far too high, and any charge beyond those that were calculated is a guess. As the Fermi level rises through the gap, the defect's charge goes from +1 to 0. (+1/0) lies 3.29 eV above the valence-band top and 1.12 eV below the conduction-band bottom.", "At a charge of +1, with three unpaired electrons and 93% of the atoms' spin on one Cr, it has 6 O at 1.97 to 2.09 Å, where Mg had 6 O at 2.02 to 2.14 Å. At a charge of 0, with four unpaired electrons and 64% of the atoms' spin on one Cr, it has 6 O at 1.97 to 2.03 Å, where Mg had 6 O at 2.02 to 2.14 Å.", "Formation energy, not settled: −0.02 eV with the Fermi level in mid-gap (−2.22 eV at the valence-band top and 1.07 eV at the conduction-band bottom), under the conditions of growth that favour the defect most, with chemical potentials, counted from the elements at 0 K, of −3.90 eV for Cr and −4.85 eV for Mg, in equilibrium with solid Mg₂B₂O₅ from the Materials Project, solid Co₃O₄ from the Materials Project, solid MgB₄O₇ from the Materials Project and solid MgCrBO₄ (structure by analogy). Where the energy is below zero, the defect would form until it had moved the Fermi level.", "At a charge of 0 the defect can capture a hole from the valence-band top, which frees 3.29 eV. Its luminescence isn't settled, since its levels aren't, so these numbers are only for information. The atoms then move, by 1.0 amu^½ Å in mass-weighted distance, and give 0.47 eV to phonons, so the emission peaks at 2.81 eV. Of that relaxation, 0.16 eV is the correction for the cell's size, mostly for the ions' polarisation beyond it. The motion and its forces are only those within the cell. By the forces that set off that motion, the phonons' mean energy is 75 meV, and so the Huang–Rhys factor is 6.3. That makes the band 0.44 eV wide at half its height in the cold, and 0.47 eV at 300 K. The two states' parabolas cross 4.2 eV up, which is the classical barrier to capture without light. Any error in HSE06's gap passes into these energies.", "At a charge of +4, +3, +2, 0 and −2 at least one starting structure didn't settle, or rearranged the whole cell, and is left out. Where Cr has a partly filled d or f shell, its levels are less sure, since r²SCAN misplaces such a shell."]}, "run_times": {"this_property": ["Our DFT code, r²SCAN single point (28 atoms, 40 k-points): 10 s on 4 vCPUs (Intel Xeon).", "Our DFT code, HSE06 single point with band energies (28 atoms, 48 k-points, bands at 2 k-points): 2.0 min on 16 vCPUs (Intel Xeon).", "Our DFT code, r²SCAN single point with band energies (28 atoms, 105 k-points, bands at 4 k-points): 15 s on 4 vCPUs (Intel Xeon).", "Our DFT code, r²SCAN DFPT Γ-point phonons, permittivity and Born charges with their ground state (28 atoms, 60 k-points, further k-points of its own for the field's response): 1.7 min on 16 vCPUs (Intel Xeon).", "pydefect, finite-size charge corrections, 27 runs: 2 to 4 s each on 4 vCPUs, summing to 80 s.", "Its runs, timed or not, include those on the perfect crystal, and any on an element, but not those behind its hull of competing phases."]}}